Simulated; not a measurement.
{"step": "Rh(CH2CHCH2)(CO)2* + O* → Rh(CH2CHCH)(CO)2* + OH*", "covered_by": "O*, 8 in the cell, or 7.9 a nm²", "face": "Rh(111)", "about": "Part of a network of reactions for the thermal atomic layer deposition of Rh on itself. The slab was cut from the crystal at rev-vdW-DF2's lattice (a = 3.811 Å), and is 6.6 Å thick, with its lowest 50% of atoms held. In rev-vdW-DF2's tests of this slab with Cl, CO and an adatom, a finer k-mesh than the energies' moved an energy of adsorption by up to 0.01 eV (0.6%), a wider cell (where the site was the same) by 0.04 eV (2.1%), and more held layers by 0.06 eV (3.0%), where the percentages are of those energies' mean size. The clean slab has no moment in rev-vdW-DF2, but r²SCAN+rVV10 has a magnetic state that is 3 meV an atom lower, which isn't used.", "method": "Plane-wave PAW DFT in our DFT code. rev-vdW-DF2 made the structures and vibrations, from starts that learned potentials proposed, and r²SCAN+rVV10, optB88-vdW and RPBE are single points on those structures. optB88-vdW is close kin to rev-vdW-DF2, so their agreement shows little. RPBE has no dispersion, so it binds large fragments too weakly, to the slab and to each other. A star marks what is adsorbed. Energies are electronic, with no zero-point energy unless they say so. PET-MAD ran with D3 dispersion. The slab is Rh64, with its lowest 32 atoms held, in a cell of 1.01 nm² by 25 Å, with a dipole correction. Its k-mesh is 2×2 shifted for structures and 3×3 shifted for energies, which are extrapolated from a Gaussian smearing of 0.2 eV. Each energy had a search for lower electronic states. rev-vdW-DF2's also tested for a magnet, and the other methods have spin only where it found one. In a bond or a structure the slab's atoms are marked (s) and the layer's (l), and z is from the slab's highest atom under the layer alone. Atoms count as bonded within 1.22 times the sum of their covalent radii plus 0.1 Å, and hollows of different stacking aren't told apart. Wavenumbers are with the slab held still, so by the reduced mass the stretch of a bond to one of its atoms is too low, by up to about half where that atom is much the lighter. The layer is held still too, so the stretch of a heavy atom's bond to one of its light atoms can be several times too low. The layer's copies are spectators, and whatever the equation names is added to them. Every structure has that same count, which stay whole on the slab but are arranged anew, and its energy is taken against the layer alone, as its own search arranged it, which needn't be the lowest way. What is added can squeeze the spectators into the rest of a small cell, which can cost more than on a wide face at this coverage. Only a metal atom that is added, bare or in a complex, may bond to spectators, and not if one of its ligands is their like. Any other bond to one counts as another species, and so as another step. Whether such a layer would form, or last at a process's temperature, isn't tested here. Each reactant and product is at its lowest found, in a cell of its own with the whole layer. But Rh(CH2CHCH2)(CO)2* was sought by landing the free molecule, so a lower form may lie behind a barrier. A path may pass through such a form, and the values still count from the given one.", "the_layer_alone_in_rev-vdW-DF2": {"copies_by_their_bonds": {"O to 3 Rh": 8}}, "search": "The learned potential PET-MAD began 18 scans and 40 guesses with the bonds half made, tried tops in 112 further arrangements of the spectators, and refined the lowest. DFT tried 3 of its lowest paths, and a lower one may exist. Moves between sites, of the spectators too, are taken to be faster than the step.", "known_errors": ["Against 15 barriers of small molecules on Ru, Rh, Ir and NiAl, derived from measurements (three are those of functionals that match molecular beams, one of them RPBE), the mean absolute error was 0.41 eV (46% of the mean size) in rev-vdW-DF2, 0.50 (55%) in r²SCAN+rVV10, 0.35 (39%) in optB88-vdW and 0.16 (18%) in RPBE. On average rev-vdW-DF2 put the 7 from the gas 0.56 eV (77%) too low, the 5 splittings on the surface 0.29 eV (31%) too low and the 3 recombinations 0.28 eV (22%) too high. In rev-vdW-DF2, 29 differences between them of over 0.2 eV (0.87 on average) were 58% off, and 86% had the right sign. So rev-vdW-DF2 missed our pass mark (0.2 eV and 25%, with differences under 50% off and 85% right in sign). RPBE met it. Trends between faces are barely tested. No measured case had a halogen, a precursor or a large ligand, or was on Mo or a silicide.", "In all 26 whole reactions that were checked against tabulated enthalpies (of metal halides, carbonyls and RuO₄), all four methods put the way from the gaseous precursor to the film too far uphill, by a mean 1.6 to 1.9 eV a molecule (47% to 57% of the mean size). Their spread doesn't show this error, and how it's shared among the steps is unknown.", "That check is of clean faces. Among spectators only two values were checked, water's binding among O on Ru and CO's barrier to burning among O on Rh (with 0.44 of a layer, against the measured 0.5), and the mean absolute error was 0.18 eV (20% of the mean size) in rev-vdW-DF2, 0.33 (37%) in r²SCAN+rVV10, 0.18 (21%) in optB88-vdW and 0.27 (30%) in RPBE. These are too few for a pass.", "A lower arrangement may exist. A fragment that is no step's reactant has seldom had such a start.", "Of 161 random states and tops on covered faces, a search twice as long from another seed found one lower by over 0.1 eV for 29 (18%), by 1.12 eV at most, and only a higher one for 25. It found one for 1 of the 2 that had none.", "In 14 random cases with no spin in the narrower cells, VASP's r²SCAN+rVV10 gave the saddles' heights over their two ends within 0.008 eV of this program's on average (1.0% of their mean size), and 0.04 eV at worst."], "outcome": "The top is a saddle that was converged on DFT's forces, with a negative curvature along its mode. DFT relaxations from its two sides gave the structures before and after it. Those could stop at 0.05 eV/Å, so either may be a shelf and no true minimum.", "top_above_the_reactants_eV": {"covered": {"rev-vdW-DF2": 1.66, "r²SCAN+rVV10": 1.74, "optB88-vdW": 1.67, "RPBE": 1.72, "range": "0.08 eV, 5% of their mean size (0.08 eV without RPBE)"}, "clean": {"rev-vdW-DF2": 1.43, "r²SCAN+rVV10": 1.43, "optB88-vdW": 1.57, "RPBE": 1.77}}, "rise_of_the_top_from_the_clean_face_eV": {"rev-vdW-DF2": 2.54, "r²SCAN+rVV10": 2.57, "optB88-vdW": 2.41, "RPBE": 2.71, "range": "0.30 eV, 12% of their mean size (0.16 eV without RPBE)", "signs": "agree"}, "rates": {"about": "By transition-state theory, at kT/h over the highest in free energy of the top and the two sides, with no tunnelling, diffusion or count of equivalent paths. Where two fragments meet, a constant is per site, and is to be multiplied by both coverages. The adsorbate's atoms vibrate harmonically on a rigid slab, with imaginary modes and those under 50 cm⁻¹ raised to that, which understates the entropy of what is loosely bound. They leave out the layer's own vibrations and the entropy of its arrangements. The products apart have no energy here, so no rise to them is counted.", "°C": [200, 300, 400], "forward": {"rev-vdW-DF2_zero_point_change_to_the_top_eV": -0.16, "rev-vdW-DF2_prefactor_over_the_top_at_300_°C_per_s": "7.1e+12", "log10_rate_constant_per_s": {"rev-vdW-DF2": [-3.2, -0.3, 1.7], "r²SCAN+rVV10": [-4.0, -1.0, 1.1], "optB88-vdW": [-3.4, -0.5, 1.5], "RPBE": [-3.9, -0.9, 1.2], "range": [0.8, 0.7, 0.6], "range_without_RPBE": [0.8, 0.7, 0.6]}}}, "in_rev-vdW-DF2": {"apart": {"Rh(CH2CHCH2)(CO)2*": "Rh to 3 Rh; C to 1 Rh (×2)", "O*": "O to 3 Rh", "OH*": "O to 2 Rh"}, "along_the_path": {"before": {"eV_against_the_top_on_the_structures_mesh": -1.48, "parting_C2–H3_Å": 1.09, "forming_H3–O14_Å": 2.91, "bonded": "Rh to 3 Rh; C to 1 Rh (×2); O to 3 Rh"}, "top": {"eV_against_the_top_on_the_structures_mesh": 0.0, "parting_C2–H3_Å": 1.34, "forming_H3–O14_Å": 1.26, "bonded": "Rh to 3 Rh; C to 1 Rh (×2); O to 2 Rh"}, "after": {"eV_against_the_top_on_the_structures_mesh": -0.54, "parting_C2–H3_Å": 2.07, "forming_H3–O14_Å": 0.98, "bonded": "Rh to 3 Rh; C to 1 Rh (×2); O to 2 Rh"}}, "at_the_top": {"bonds_to_the_slab_Å": {"Rh1–Rh(s)": [2.57, 2.75, 2.81], "C2–Rh(s)": [2.34], "C10–Rh(s)": [1.96], "O14–Rh(s)": [2.02, 2.03]}, "own_bonds_Å": {"Rh1–C2": 2.23, "C2–H3": 1.34, "Rh1–C5": 2.2, "C2–C5": 1.43, "Rh1–C7": 2.19, "C5–C7": 1.41, "Rh1–C10": 2.09, "C10–O11": 1.17, "Rh1–C12": 1.88, "C12–O13": 1.15, "H3–O14": 1.26}, "bader_charge_e": -0.35, "bader_charges_e": {"Rh1": 0.44, "C2": -0.35, "C5": -0.04, "C7": -0.1, "C10": 0.9, "O11": -1.06, "C12": 1.01, "O13": -1.08, "O14": -0.78}, "work_function_eV": {"the_layer_alone": 6.42, "with_it": 5.39}, "wavenumbers_cm-1": "1300i 38 77 89 91 110 127 147 171 197 221 319 341 353 364 392 393 431 441 463 481 496 546 569 745 844 927 958 967 1070 1124 1193 1218 1289 1380 1461 1868 2024 3027 3034 3042 3129", "to_the_nearest_spectators_Å": ["H4–O(l) 2.07", "H8–O(l) 2.28", "H8–O(l) 2.37"], "structure_Å": "Rh1 0.00 0.00 2.17; C2 1.35 -1.77 2.33; H3 2.59 -2.09 1.94; H4 0.87 -2.74 2.45; C5 1.36 -1.03 3.55; H6 0.96 -1.50 4.46; C7 1.66 0.35 3.55; H8 2.37 0.77 2.83; H9 1.49 0.94 4.46; C10 -1.63 -1.32 2.06; O11 -2.22 -1.79 2.95; C12 -0.94 1.36 3.06; O13 -1.44 2.12 3.76; O14 3.61 -2.66 1.46; Rh(s) -1.44 -1.26 0.11; Rh(s) -0.13 1.05 -0.17; Rh(s) 1.21 -1.27 0.05; Rh(s) 2.65 -3.59 -0.08; Rh(s) 3.93 -1.36 -0.07; O(l) 1.28 -4.29 1.13; O(l) 3.81 0.15 1.18; O(l) 2.39 2.53 1.25"}}, "run_times": ["a search for a fragment's layers with the learned potential PET-MAD (84 atoms): 712 s on 16 vCPUs (AMD EPYC).", "anneals by molecular dynamics, and relaxations with a learned potential, and not DFT (72 atoms): 113 s on one shared H100.", "relaxations with a learned potential, and not DFT (72 atoms): 1 s on one shared H100.", "rev-vdW-DF2 relaxation of a slab in our DFT code, 5 runs (72 atoms): 29 to 47 s each on 16 vCPUs (AMD EPYC).", "rev-vdW-DF2 single point on a slab in our DFT code, with a search for lower electronic states, 4 runs (72 to 86 atoms): 44 to 517 s each on 16 vCPUs (AMD EPYC, Intel Xeon).", "a search for a fragment's poses with the learned potential PET-MAD (77 atoms): 1,433 s on 16 vCPUs (AMD EPYC).", "a search for a step's saddles with the learned potential PET-MAD, 2 runs (78 to 86 atoms): 1,288 to 2,482 s each on 16 vCPUs (AMD EPYC, Intel Xeon).", "a search for a fragment's poses among spectators with the learned potential PET-MAD (85 atoms): 994 s on 16 vCPUs (AMD EPYC).", "rev-vdW-DF2 search for a saddle and its ends in our DFT code, with the learned potential PET-MAD choosing the steps (86 atoms): 1,916 s on 16 vCPUs (Intel Xeon).", "r²SCAN+rVV10 single point on a slab in our DFT code, with a search for lower electronic states, 2 runs (72 to 86 atoms): 247 to 417 s each on 16 vCPUs (Intel Xeon).", "optB88-vdW single point on a slab in our DFT code, with a search for lower electronic states, 2 runs (72 to 86 atoms): 57 to 59 s each on 16 vCPUs (AMD EPYC, Intel Xeon).", "RPBE single point on a slab in our DFT code, with a search for lower electronic states, 2 runs (72 to 86 atoms): 35 to 72 s each on 16 vCPUs (AMD EPYC).", "rev-vdW-DF2 force constants of an adsorbate by finite differences in our DFT code, 3 runs (86 atoms): 761 to 1,042 s each on 16 vCPUs (Intel Xeon)."]}